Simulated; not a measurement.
{"formula": "La6C2NF3", "space_group": "C2/m", "property": "band gap", "method": {"name": "HSE06, without phonons or spin–orbit coupling", "program": "dft", "known_error": "In our tests HSE06 closed several narrow gaps, of up to 0.3 eV, and an optical one of 0.75 eV. A zero can also be false where the real crystal has a lower symmetry."}, "notes": ["The calculation keeps the crystal's symmetry, so it could miss a gap that needs orbitals or charges to order, or atoms to pair."], "values": {"band_gap_eV": 0.0}, "structure": {"cell": {"a": 6.485, "b": 11.253, "c": 6.662, "beta": 108.93}, "sites": [["La", "4i", 0.2551, 0, 0.7736], ["La", "8j", 0.24, 0.1649, 0.2257], ["C", "4g", 0, 0.3338, 0], ["N", "2a", 0, 0, 0], ["F", "2d", 0, 0.5, 0.5], ["F", "4h", 0, 0.176, 0.5]], "relaxed_in": "r²SCAN", "starting_structure": "a calculated one from the Alexandria database"}, "ground_state": {"method": "r²SCAN", "program": "dft", "energy_above_hull_meV_per_atom": 31, "band_gap_eV": 0.0, "magnetic_order": "none"}, "run_times": {"this_property": ["HSE06 single point with band energies (12 atoms, 80 k-points, bands at 10 k-points): 27 s on 16 vCPUs (AMD EPYC)."]}}